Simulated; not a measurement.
{"what": "The least recoil energy that knocks AlCl off a surface, as in sputtering and in the ion step of plasma atomic layer etching", "surface": "bare Al(111), then modified (added Cl: 3 in the cell, or 3.6 per nm²)", "kick": "It's given to the group AlCl, led by its Al, with ligands that it shared with its neighbours, along the outward normal. All its atoms get the same velocity, whereas a real collision usually hits one. Of a recoil of the Al alone, only 43% would be the motion of the group as a whole, so its threshold could be quite different.", "series": "Other records change the material, its ending, the modifier, its coverage, the kicked atoms or the angle.", "method": "Born–Oppenheimer molecular dynamics in plane-wave PAW DFT, with r²SCAN in VASP, a cutoff of 400 eV and no dipole correction. It has a shifted 2×2 mesh, Gaussian smearing of 0.2 eV, whose free energy it follows, and the PAW files Al and Cl.", "search": "The kicked atoms are given one common velocity, and the rest start still, at 0 K. Velocity Verlet moves them on VASP's forces, with no thermostat and a time step that keeps each move under about 0.1 Å. As bonds stretch, the electrons are solved again from spin-polarised starts, and a lower state is taken. A trial near the threshold then goes back to about where that state became the lower. The energy that it still gains is added to the outward motion of the kicked atoms and their ligands. A trial ends once the leading atom has turned back, or has come clear, with whatever it carries, by 2.5 Å more than the covalent radii's sum and at least 4 Å, or by 0.8 Å less once it's over the whole slab and pulled by under 0.2 eV/Å. One that does neither in 1.6 ps or 700 steps, or that nears the slab's next image, counts as not leaving. One that is clear counts as leaving if it has energy to spare. That is its kinetic energy along the normal, less the binding that remains and the numerical drift of the total energy, of which a hot molecule, or one with atoms that weren't kicked, is charged only its rise's share. The binding comes from the slab and the fragment calculated apart, each neutral and as it stands. Kicks are tried until one that takes it off and one that doesn't lie within 6%. That assumes that a stronger kick never does less, which can fail where the atom runs into others or can take them with it. Where that seemed likely, a weaker kick was tried too.", "limits": "This is one site and one direction, and counts only the first flight. What leaves is taken to be neutral, and the electrons stay in their lowest state that was found. Their total spin is free to change, which a real flight may be too quick for, and would then cost more. There are no vibrations, which would spread the threshold, and no spin–orbit coupling, which would lower it for a heavy open-shell atom. It isn't the ion energy at which sputtering begins, since an ion passes on only part of its energy, and that has to be turned outwards.", "check_against_measurements": "Three thresholds in r²SCAN were checked against electron-beam damage. A threshold's largest part is the energy to free an atom, which was checked by 24 elements' cohesive energies, without zero-point or spin–orbit terms. In r²SCAN those are a mean of 0.36 eV (6%) off, and the differences between elements 0.51 eV (25%), of which 94% have the right sign. The three thresholds meet the marks that were set beforehand, but those differences miss theirs, of 20%, so a comparison between elemental solids is rough. Al's own cohesive energy is 3.61 eV, 6.5% over the measured one (Kittel, 2005). Its bonds to other elements weren't checked.", "slab": "Al₆₀Cl₃, over 83 Å². The slab was cut from the bulk crystal, with 5 atomic layers. The lowest 2 are held at the bulk's places. The modified layer is the lowest, in r²SCAN+rVV10 in our DFT code, of those that learned potentials proposed after 6,577 trial structures. A plasma leaves a layer that is less ordered, and often thicker. Its lattice is r²SCAN+rVV10's, from our DFT code. Its free atoms were relaxed in r²SCAN in VASP, to a largest force of 0.04 eV/Å.", "threshold_in_r²SCAN": {"eV": 3.8, "between_eV": [3.789, 4.001], "found": "where the spare energy vanishes, by interpolation", "the_Al_leaves_just_above_it_as": "AlCl", "ratio_to_the_frozen_removal_energy": 1.05}, "the_kicked_atoms": {"about": "In r²SCAN, before the kick. Bonds are judged by distance, up to 1.25 times the covalent radii's sum, but none is counted between a compound's cations, and only one for an H on a non-metal. Bader's charges scatter by about 0.1 e between like atoms.", "kicked_mass_Da": 62.4, "depth_of_the_Al_under_the_highest_atom_Å": 3.55, "bonds_to_the_rest_Å": {"Al–Al": [2.8, 2.82, 2.82, 2.85, 2.89, 2.95, 2.95, 2.95], "Cl–Al": [2.28]}, "bonds_within_the_group_Å": {"Al–Cl": [2.51]}, "Bader_charges_e": {"the_kicked_Al": 0.37, "the_whole_group": -0.5, "mean_of_the_atoms_that_hold_it": {"Al": 0.18}}}, "frozen_removal_energy": {"about": "The energy to take the kicked atoms far away with every atom frozen, theirs and the slab's, as single points on the r²SCAN structure. The slab and the free atoms are each neutral, and each the lowest that a few starting spins led to. The other methods start from r²SCAN's electronic states, and only rVV10 has long-range dispersion. Nothing relaxes, so it's more than a desorption energy.", "eV": {"r²SCAN": 3.6, "r²SCAN+rVV10": 3.87, "PBEsol": 3.7, "RPBE": 2.72}, "the_methods": "agree that it costs energy", "spread_eV": 1.16, "spread_%_of_r²SCAN's": 32.1, "moments_in_r²SCAN_μB": {"free AlCl": 0, "the slab that is left": 0.15}}, "trials_in_r²SCAN": [{"kick_eV": 3.588, "outcome": "the Al turned back", "after_fs": 329, "steps_calculated": 91, "highest_rise_of_the_group's_centre_Å": 3.63, "drift_of_the_total_energy_%_of_the_kick": -1.8}, {"kick_eV": 3.789, "outcome": "AlCl comes clear, but would fall back", "after_fs": 380, "steps_calculated": 105, "highest_rise_of_the_group's_centre_Å": 4.58, "kinetic_energy_along_the_normal_eV": 0.01, "binding_that_remains_eV": 0.07, "spare_eV": -0.01, "drift_of_the_total_energy_%_of_the_kick": -1.2}, {"kick_eV": 4.001, "outcome": "AlCl leaves", "after_fs": 315, "steps_calculated": 89, "highest_rise_of_the_group's_centre_Å": 5.33, "kinetic_energy_along_the_normal_eV": 0.44, "binding_that_remains_eV": 0.06, "spare_eV": 0.43, "drift_of_the_total_energy_%_of_the_kick": -1.2}, {"kick_eV": 5.347, "outcome": "AlCl leaves", "after_fs": 213, "steps_calculated": 76, "highest_rise_of_the_group's_centre_Å": 5.87, "kinetic_energy_along_the_normal_eV": 1.52, "binding_that_remains_eV": 0.01, "spare_eV": 1.57, "drift_of_the_total_energy_%_of_the_kick": -1.1}], "the_slowest_flight_that_left": {"about": "In r²SCAN, after the kick of 4.001 eV. The rise, the kinetic energy and the pull are along the normal, for the centre of mass of the kicked atoms with any ligands that hung on them, less any that have broken away. Their moment is that within the PAW spheres, which hold only part of it.", "columns": ["fs", "rise_Å", "kinetic_energy_eV", "the_cell's_potential_energy_eV", "pull_back_eV_per_Å", "moment_μB"], "rows": [[15.56, 0.54, 3.67, 0.31, 1.08, 0.0], [31.5, 1.05, 2.99, 0.86, 1.51, 0.0], [47.99, 1.52, 2.27, 1.38, 1.52, 0.0], [69.96, 2.05, 1.55, 2.09, 1.11, 0.0], [93.29, 2.52, 1.1, 2.54, 0.85, 0.0], [124.46, 3.03, 0.73, 2.84, 0.51, 0.0], [159.52, 3.53, 0.57, 2.79, 0.29, 0.0], [198.48, 4.01, 0.44, 2.8, 0.22, 0.0], [245.23, 4.53, 0.38, 3.09, -0.06, 0.0], [288.08, 5.01, 0.44, 2.85, -0.07, 0.0]], "hardest_pull_eV_per_Å": 1.58, "at_a_rise_of_Å": 1.37, "as_AlCl_comes_clear": {"angle_from_the_normal_deg": 27, "kinetic_energy_of_its_sideways_motion_eV": 0.11, "kinetic_energy_of_its_rotation_and_vibration_eV": 0.34, "kinetic_energy_of_the_slab_eV": 0.32, "largest_move_of_an_atom_of_the_slab_Å": 1.32}}, "tests_of_the_method": {"The frozen removal energy in r²SCAN on a shifted 4×4 mesh": {"eV": 3.66, "difference_eV": 0.05, "difference_%": 1.4}, "The frozen removal energy in r²SCAN with harder or semicore PAW files at 600 eV": {"eV": 3.62, "difference_eV": 0.01, "difference_%": 0.3}}, "structure": {"about": "In Å, with atoms counted from 0.", "cell": [[9.77, 0.0, 0.0], [-4.885, 8.461, 0.0], [0.0, 0.0, 27.0]], "symbols": ["Al", "Al", "Al", "Al", "Al", "Al", "Al", "Al", "Al", "Al", "Al", "Al", "Al", "Al", "Al", "Al", "Al", "Al", "Al", "Al", "Al", "Al", "Al", "Al", "Al", "Al", "Al", "Al", "Al", "Al", "Al", "Al", "Al", "Al", "Al", "Al", "Al", "Al", "Al", "Al", "Al", "Al", "Al", "Al", "Al", "Al", "Al", "Al", "Al", "Al", "Al", "Al", "Al", "Al", "Al", "Al", "Al", "Al", "Al", "Al", "Cl", "Cl", "Cl"], "positions": [[-1.628, 2.82, 2.0], [-1.628, 5.64, 2.0], [-4.071, 7.051, 2.0], [0.814, 1.41, 2.0], [0.814, 4.23, 2.0], [3.256, 0.0, 2.0], [3.256, 2.82, 2.0], [3.256, 5.64, 2.0], [0.814, 7.051, 2.0], [5.699, 1.41, 2.0], [5.699, 4.23, 2.0], [8.141, 0.0, 2.0], [-0.814, 1.41, 4.303], [-0.814, 4.23, 4.303], [-3.256, 5.64, 4.303], [1.628, 0.0, 4.303], [1.628, 2.82, 4.303], [-0.814, 7.051, 4.303], [4.071, 1.41, 4.303], [4.071, 4.23, 4.303], [1.628, 5.64, 4.303], [6.513, 0.0, 4.303], [6.513, 2.82, 4.303], [4.071, 7.051, 4.303], [-0.016, -0.009, 6.633], [-0.028, 2.807, 6.67], [-2.45, 4.217, 6.661], [-2.439, 7.043, 6.674], [2.438, 1.393, 6.659], [-0.017, 5.63, 6.664], [4.882, 0.005, 6.697], [4.879, 2.81, 6.671], [2.425, 4.206, 6.662], [2.421, 7.052, 6.646], [7.307, 1.412, 6.696], [4.88, 5.629, 6.677], [-4.08, 7.038, 8.99], [0.83, 1.394, 9.013], [-1.652, 2.811, 9.12], [-1.647, 5.586, 9.047], [3.252, -0.01, 9.035], [0.808, 4.209, 9.026], [0.804, 7.016, 9.031], [5.686, 1.424, 9.128], [3.271, 2.793, 9.018], [3.244, 5.631, 8.985], [8.124, -0.002, 9.022], [5.706, 4.185, 9.038], [-3.313, 5.72, 11.3], [1.667, 0.032, 11.372], [-0.764, 1.36, 11.316], [-0.789, 4.2, 11.504], [-0.822, 7.019, 11.386], [1.674, 2.825, 11.368], [1.612, 5.628, 11.363], [6.543, -0.058, 11.339], [4.103, 1.393, 11.506], [4.05, 4.306, 11.271], [4.07, 7.063, 11.327], [7.165, 1.636, 13.408], [7.842, 0.496, 15.057], [4.954, 2.049, 13.766], [-1.833, 3.75, 13.746]], "held_atoms": [0, 1, 2, 3, 4, 5, 6, 7, 8, 9, 10, 11, 12, 13, 14, 15, 16, 17, 18, 19, 20, 21, 22, 23], "kicked_atoms": [51, 62], "direction_of_the_kick": [0, 0, 1], "moves_of_over_0.2_Å_by_the_end_of_the_trial_at_4.001_eV": {"Al 50": [-0.15, 0.19, 0.29], "Al 51": [-0.25, -1.24, 5.69], "Al 55": [-0.18, -0.03, 0.09], "Al 59": [-0.16, -0.5, 0.25], "Cl 60": [-0.13, -0.78, 0.03], "Cl 61": [0.84, 0.69, 0.74], "Cl 62": [0.65, 0.69, 5.05]}}, "run_times": ["r²SCAN relaxation in VASP (63 atoms): 1,123 s on 32 vCPUs (AMD EPYC).", "single point in VASP (r²SCAN), 9 runs (61 to 63 atoms): 127 to 813 s each on 32 vCPUs (AMD EPYC, Intel Xeon).", "single points of a free atom or molecule in VASP, in several spin states (r²SCAN), 5 runs (2 atoms): 29 to 50 s each on 16 vCPUs (AMD EPYC, Intel Xeon).", "a leg of a r²SCAN trajectory in VASP, 5 runs (63 atoms): 209 to 4,536 s each on 32 vCPUs (AMD EPYC, Intel Xeon).", "single points in VASP (r²SCAN, r²SCAN+rVV10, PBEsol, RPBE), 2 runs (61 to 63 atoms): 179 to 223 s each on 32 vCPUs (AMD EPYC, Intel Xeon).", "single points of a free atom or molecule in VASP, in several spin states (r²SCAN, r²SCAN+rVV10, PBEsol, RPBE) (2 atoms): 60 s on 16 vCPUs (AMD EPYC).", "r²SCAN single point in VASP, with Bader's charges by critic2 (63 atoms): 154 s on 32 vCPUs (AMD EPYC)."]}